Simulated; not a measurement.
{"formula": "TlDySe2", "space_group": "R-3m", "property": "point defect", "of": {"defect": "interstitial Se"}, "method": {"name": "HSE06 supercell at one k-point, with the atoms held where r²SCAN+rVV10 left them after a search in PBEsol, and corrected for its size", "program": "VASP 6.6.1, with our DFT code for the band gap and the permittivities, our DFT code for the step to the valence-band top, and pydefect 0.10.1 for the correction", "known_error": "This sort of defect wasn't checked systematically, but donors' levels deeper than 0.1 eV were 0.3 eV from measured ones on average, and anion vacancies' 0.5 eV; it binds localised holes less deeply than our study in r²SCAN, by up to 2 eV in the widest gaps. Any check of this hybrid's levels against measurement, here or in the notes, used r²SCAN's step from the supercell's highest filled level to the valence-band top. None was repeated with the hybrid's own step, which is used here. That step is calculated in our DFT code, and is taken to be the same in VASP."}, "notes": ["Charges from 0 to −2 were calculated, in a supercell of 48 atoms whose images lie 11.5 Å apart. There, at one mean-value k-point, away from Γ, VASP relaxed nine defect structures with PBEsol, and then, with r²SCAN+rVV10, the best at each charge that the defect held. A relaxation stops, often at its first step in the second functional, once it is predicted to gain under 4 meV more in the first or 8 meV in the second, and that gain is counted. One that runs out of steps may have up to 50 meV left. The size correction (after Kumagai and Oba) uses a static permittivity of 19 to 25 by axis.", "Only its likeliest places were calculated, so a lower one may have been missed. Only the nearest neighbours are listed, so longer bonds may be left out.", "The remaining notes are on the crystal's structure and ground state.", "Dy is calculated as trivalent, with its 4f electrons held in the core, so their moment and levels are left out. Its PAW file is pslibrary's, regenerated with an added f projector that was set by agreement with VASP.", "The gap in r²SCAN+rVV10 is typically 20 to 30% too narrow, by our tests.", "The ground state's values with spin–orbit coupling are our DFT code's without it, plus the changes that VASP finds in r²SCAN, since our DFT code can't add it with our PAW files that hold 4f electrons in the core."], "values": {"host_band_gap_eV": 1.7, "stable_charges": [0, -2], "further_charges_may_be_stable": true, "transition_levels": [{"charges": "0/-2", "above_valence_band_eV": 0.78, "below_conduction_band_eV": 0.92}]}, "structure": {"cell": {"a": 4.127, "c": 23.085}, "sites": [["Tl", "3a", 0, 0, 0], ["Dy", "3b", 0, 0, 0.5], ["Se", "6c", 0, 0, 0.2353]], "relaxed_in": "r²SCAN+rVV10", "starting_structure": "a calculated one from the Materials Project"}, "ground_state": {"method": "r²SCAN+rVV10", "program": "our DFT code", "energy_above_hull_meV_per_atom": 0, "magnetic_order_without_4f_moments": "none"}, "notes_on_the_results": {"notes": ["VASP then ran HSE06 on four of the defect's structures and on the perfect cell, with the atoms held. Those are the states that were stable in r²SCAN or might become so, and the hybrid hasn't tested any other charge. The valence-band top is the perfect cell's highest level, moved by HSE06's own step from its k-point to the true top, and the gap of 1.7 eV is HSE06's by our DFT code. These values leave out spin–orbit coupling, which narrows the ground state's gap by 0.09 eV. The 4f electrons of Dy are held in the core, so any band edge, level or trapping that they would bring is left out. The step from the perfect cell's highest filled level to the valence-band top is 0.71 eV, by two HSE06 runs in our DFT code on r²SCAN+rVV10's structures: the perfect supercell at its one k-point, and the crystal's own cell on a k-mesh. Having only one k-point shifts that level, usually downwards through the exact exchange, and counting the step from it cancels that error.", "As the Fermi level rises through the gap, the defect's charge goes from 0 to −2. (0/−2) lies 0.78 eV above the valence-band top and 0.92 eV below the conduction-band bottom. It takes more than one electron at once (negative U), and there the charge −1 lies 0.16 eV higher. No positive state was found to be stable in the gap.", "Counting from the valence-band top, the study from r²SCAN+rVV10's energies, in the same gap, has (0/−1) at 0.60 eV; (−1/−2) at 0.79 eV. That study's energy at a charge of −1 isn't plain r²SCAN's, whose self-interaction tends to spread a carrier. The trapped hole's energy is taken from its orbital, as calculated in the same structure without that carrier.", "At a charge of −2, it has 3 Tl at 2.80 Å, 1 Dy at 2.84 Å and 4 Se at 3.19 to 3.22 Å. At a charge of 0, it has 1 Se at 2.37 Å and 1 Dy at 2.73 Å, and one Se atom has moved 1.2 Å away from it.", "With self-interaction taken out, the study in r²SCAN traps a hole 0.79 eV from the valence-band top, at a charge of −1. Methods can differ by half an eV or more on such a carrier, even on one structure.", "No run was made at a positive charge, since the search stops where PBEsol shows no level of the defect's own for more holes, so such a state isn't ruled out."]}, "run_times": {"this_property": ["Our DFT code, r²SCAN single point, 2 runs (4 atoms): 5 s (100 k-points) and 6 s (392 k-points) on 4 vCPUs (AMD EPYC).", "Our DFT code, r²SCAN single point with band energies, 4 runs (4 atoms): from 5 s (100 k-points, bands at 26 k-points) to 7 s (196 k-points, bands at 4 k-points) on 4 vCPUs, summing to 23 s.", "Our DFT code, HSE06 single point with band energies (4 atoms, 196 k-points, bands at 3 k-points): 51 s on 16 vCPUs (Intel Xeon).", "Our DFT code, r²SCAN DFPT Γ-point phonons, permittivity and Born charges with their ground state (4 atoms, 196 k-points, 256-point k-mesh for the field's response in a reduced basis, 2,376-point k-mesh for the sum of the electric susceptibility): 2.6 min on 16 vCPUs (Intel Xeon).", "pydefect, finite-size charge corrections, 16 runs: 2 s each on 4 vCPUs, summing to 32 s.", "Our DFT code, HSE06 single point of the perfect supercell for the step to the valence-band top (48 atoms, 1 k-point): 27 s on 16 vCPUs (Intel Xeon).", "Our DFT code, HSE06 single point with band edges for the step to the valence-band top (4 atoms, 196 k-points): 14 s on 16 vCPUs (Intel Xeon).", "Its runs, timed or not, include those on the perfect crystal, and the semilocal search for the defect's structures."]}}